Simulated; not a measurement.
{"formula": "SrCo2Al9", "space_group": "P6/mmm", "property": "electric field gradients and quadrupole couplings", "method": {"name": "r²SCAN", "program": "dft", "known_error": "In our tests on 74 crystals, 83 quadrupole couplings of various elements lay typically 10% from the measured ones, and within 25% four times in five, though small ones can be far off."}, "notes": ["The gradients are for atoms at rest. Vzz is the tensor's principal value of largest size. A coupling is the size of eQVzz/h, for the isotope's tabulated quadrupole moment Q (Stone, IAEA, INDC(NDS)-0833, 2021). A site's number counts its element's sites in the structure's order."], "caution": "Some of these results are doubtful; see the notes after them.", "values": {"sites": {"Sr": {"Vzz_1e21_V_per_m2": -1.66, "asymmetry": 0.0, "isotope": "87Sr", "quadrupole_coupling_size_MHz": 12.2, "highest_NQR_line_MHz": 2.04}, "Co": {"Vzz_1e21_V_per_m2": -2.72, "asymmetry": 0.0, "isotope": "59Co", "quadrupole_coupling_size_MHz": 27.6, "highest_NQR_line_MHz": 5.92}, "Al1": {"Vzz_1e21_V_per_m2": -5.87, "asymmetry": 0.38, "Vzz_axis": "at right angles to c (towards a neighbouring Co)", "isotope": "27Al", "quadrupole_coupling_size_MHz": 20.8, "highest_NQR_line_MHz": 6.08}, "Al2": {"Vzz_1e21_V_per_m2": 0.93, "asymmetry": 0.86, "Vzz_axis": "at right angles to c", "isotope": "27Al", "quadrupole_coupling_size_MHz": 3.3, "highest_NQR_line_MHz": 0.893}}}, "structure": {"cell": {"a": 7.85, "c": 3.899}, "sites": [["Sr", "1a", 0, 0, 0], ["Co", "2c", "1/3", "2/3", 0], ["Al", "3f", 0.5, 0, 0], ["Al", "6m", 0.2152, 0.4304, 0.5]], "relaxed_in": "r²SCAN", "starting_structure": "a calculated one from the Materials Project"}, "ground_state": {"method": "r²SCAN", "program": "dft", "energy_above_hull_meV_per_atom": 0, "magnetic_order": "none"}, "notes_on_the_results": {"notes": ["By Löwdin's projections, Al1's p orbital along the axis of Vzz holds 0.87 electrons, and the two across it 0.64 each on average; Al2's p orbital along the axis of Vzz holds 0.70 electrons, and the two across it 0.77 each on average. These counts move charge from anions to cations, so they compare only between sites with like neighbours, and to about 0.03 electron. They can explain a change of tens of percent in a gradient, but no smaller one.", "At Sr and Co, a coarser mesh of k-points may change the gradient by up to a quarter, or by 0.04 × 10²¹ V/m² where it is small.", "Where the asymmetry is near 1, Vzz's sign and axis say little."]}, "run_times": {"this_property": ["r²SCAN single point with electric field gradients (12 atoms, 1,024 k-points): 6 s on 16 vCPUs (AMD EPYC).", "r²SCAN single point with electric field gradients (12 atoms, 637 k-points): 11 s on 4 vCPUs (AMD EPYC).", "r²SCAN single point (12 atoms, 637 k-points): 19 s on 4 vCPUs (Intel Xeon).", "Together these used 3.6 vCPU-minutes."]}}